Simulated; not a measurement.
{"formula": "NiF3", "space_group": "R-3", "property": "surface energy and band edges", "of": {"face": "(1 0 -1 1)", "termination": "half a plane of Ni, with F at 0.48 Å beneath it as cut"}, "method": {"name": "r²SCAN+U (U = 2.4 eV on Ni) on a slab, with HSE06 for the band edges that are marked so", "program": "dft", "known_error": "Magnets with a gap are untested, and on ten faces of other crystals ionisation energies were on average 0.8 eV too low in r²SCAN and 0.4 eV off in HSE06, and up to 1.7 and 1.1 too low. No slab in those tests had a U."}, "notes": ["The slab was started in the crystal's magnetic order, and no other was tried at the face.", "The band edges are the crystal's own, and leave out the face's states in the gap.", "The moments are sizes, for each element's outermost atoms, however deep those lie. Each is within a sphere whose radius is about 0.4 of its atom's shortest bond, so a change in that bond at the face changes the value by that alone.", "The cut leaves half of one plane on each side, and a face that ends in a whole plane can have very different values.", "The cut breaks 13.8 Ni–F (1.97 Å) bonds per nm², for the two new faces together.", "With a U, the d or f electrons at a face may have several states, and no other was sought.", "The slab is bare and stoichiometric. A learned potential (PET-OMat) chose its cut and starting positions, from which r²SCAN+U relaxed it, with its middle held. A reconstruction may have been missed.", "The remaining notes are on the crystal's structure and ground state.", "In our tests on five chlorides and bromides, the gap in r²SCAN with a U was up to 1.5 eV too narrow. We have tested no fluoride, whose gap may be several eV too narrow.", "r²SCAN+U can choose the wrong magnetic order, or give one to a crystal that really has none."], "caution": "Some of these results are doubtful; see the notes after them.", "structure": {"cell": {"a": 4.781, "c": 12.999}, "sites": [["Ni", "3a", 0, 0, 0], ["Ni", "3b", 0, 0, 0.5], ["F", "18f", 0.0211, 0.3692, 0.2462]], "relaxed_in": "r²SCAN+U (U = 2.4 eV on Ni)", "starting_structure": "a calculated one from the Materials Project", "slab": {"atoms": 80, "thickness_A": 19.7, "surface_cell": {"a": 5.14, "b": 8.49, "gamma": 94.7}}}, "values": {"surface_energy_J_per_m2": 0.85, "ionisation_energy_eV": 10.73, "electron_affinity_eV": 9.33, "ionisation_energy_hse06_eV": 11.42, "electron_affinity_hse06_eV": 8.97, "gap_at_face_eV": 0.73, "filled_surface_states_above_valence_top_eV": 0.68, "tensile_surface_stress_averaged_over_directions_N_per_m": 0.0, "outer_atoms_move_out_from_slab_middle_A": {"Ni": -1.61}, "moment_within_spheres_of_topmost_atoms_μB": {"Ni": 1.73}, "their_moment_within_spheres_in_the_crystal_μB": {"Ni": 1.68}}, "ground_state": {"method": "r²SCAN+U", "program": "dft", "energy_above_hull_meV_per_atom": 0, "magnetic_order": "ferromagnetic"}, "notes_on_the_results": {"notes": ["The electron affinity lies outside the usual range, so it may be wrong.", "Relaxing moves Ni atoms by up to 1.6 Å, so the values are of a face that has rearranged, and may no longer end as it was cut.", "The surface stress isn't converged with thickness: a thinner slab gives -0.4 N/m.", "Another cut of this face gives 0.9 J/m², as the mean of its two sides.", "Another cut of this face, which the learned potential puts about as low or lower, wasn't calculated to the end or failed a check."]}, "run_times": {"this_property": ["The learned potential PET-OMat, first guess at the structure, which DFT may not use (8 atoms): 10 s on 4 vCPUs (AMD EPYC).", "The learned potential PET-OMat, screening and relaxations of candidate slabs, 3 runs (at most 96 atoms): from 87 s (1 face) to 6.8 min (14 faces) on 16 vCPUs (AMD EPYC), summing to 10 min.", "r²SCAN+U relaxation in a fixed cell, 11 runs (spin-polarised, cell with vacuum): from 22 s (24 atoms, 16 k-points, 7 steps) to 6.3 min (80 atoms, 40 k-points, 6 steps) on 16 vCPUs, summing to 28 min.", "r²SCAN+U single point, 24 runs (spin-polarised): from 15 s (24 atoms, 20 k-points, cell with vacuum) to 19 min (40 atoms, 132 k-points, cell with vacuum) on 16 vCPUs (AMD EPYC), summing to 52 min.", "r²SCAN+U single point, 5 runs (spin-polarised): from 17 s (8 atoms, 140 k-points) to 36 s (8 atoms, 324 k-points) on 4 vCPUs (AMD EPYC), summing to 2.1 min.", "r²SCAN+U single point with band energies, 4 runs (spin-polarised, cell with vacuum): from 71 s (40 atoms, 20 k-points, bands at 38 k-points) to 4.2 min (80 atoms, 24 k-points, bands at 29 k-points) on 16 vCPUs (AMD EPYC), summing to 12 min.", "r²SCAN+U single point with band energies (8 atoms, 98 k-points, bands at 1 k-point, spin-polarised): 9 s on 4 vCPUs (AMD EPYC).", "HSE06 single point with band energies (8 atoms, 98 k-points, bands at 4 k-points, spin-polarised): 23 s on 16 vCPUs (AMD EPYC).", "HSE06 single point, 5 runs (spin-polarised, cell with vacuum): from 9.1 min (24 atoms, 9 k-points) to 4.2 h (48 atoms, 15 k-points) on 16 vCPUs (AMD EPYC), summing to 6.9 h.", "Together these used 138 vCPU-hours.", "These runs were for 7 cuts of its faces together."]}}